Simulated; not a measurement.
{"formula": "Sc2WRu5Si2", "space_group": "P4/mbm", "property": "relaxed structure and formation energy", "method": {"name": "r²SCAN", "program": "dft", "known_error": "On alloys and other crystals with few anions or none in our tests, it missed measured formation enthalpies by 0.05 eV per atom and volumes by 1.5% on average. Its competing phases and elements may have used any of our builds. Put on one zero, their energies agreed within 0.13 meV per atom in nine of ten, but about one magnetic run in fifty ended in another state."}, "notes": ["A learned potential took the relaxation's first steps, and DFT finished it. No distortion of lower symmetry was looked for, except any that an order of spins or orbitals brings, so the crystal may be unstable against one.", "The values with spin–orbit coupling rest on a further run, with no atom moved. All the others leave it out.", "The hull is built from a list of measured and predicted phases of these elements, in the same method. Most of those were relaxed by a learned potential and then loosely by DFT, which in a few left the potential's cell as it was.", "In our tests the cohesive energies of 22 transition metals missed by 0.4 eV per atom on average, and a compound carries its elements' errors in proportion.", "A label such as Ru1 counts that element's sites, in the structure's order.", "Our list of phases has no other structure of this formula, so none was compared."], "caution": "Some of these results are doubtful; see the notes after them.", "values": {"formation_energy_eV_per_atom": -0.648, "energy_above_hull_meV_per_atom": 0, "cohesive_energy_eV_per_atom": 6.33, "band_gap_eV": 0.0, "states_at_fermi_level_per_eV_per_atom": 0.08, "unenhanced_sommerfeld_coefficient_mJ_per_K2_per_mol_of_atoms": 0.2, "density_g_per_cm3": 9.21, "volume_Å3_per_atom": 15.05, "magnetic_order": "none", "formation_energy_with_spin_orbit_eV_per_atom": -0.644, "band_gap_with_spin_orbit_eV": 0.0, "states_at_fermi_level_with_spin_orbit_per_eV_per_atom": 0.1, "dimensions_of_bonding": 3, "is_polar": false, "nearest_neighbours_Å": {"Ru–Si": 2.35, "W–Ru": 2.63, "Sc–Si": 2.78}, "neighbours": {"Sc": "3 Si (1 at 2.78 and 2 at 2.95 Å), 10 Ru (2 at 2.85, 4 at 2.99 and 4 at 3.09 Å), 2 Sc at 3.16 Å and 2 W at 3.62 Å", "W": "8 Ru at 2.63 Å, 2 W at 3.16 Å and 4 Sc at 3.62 Å", "Ru1": "4 Si at 2.36 Å, 4 Sc at 2.85 Å and 6 Ru (4 at 2.97 and 2 at 3.16 Å)", "Ru2": "2 Si at 2.35 Å (84° apart), 2 W at 2.63 Å, 6 Ru at 2.97 to 3.16 Å and 4 Sc (2 at 2.99 and 2 at 3.09 Å)", "Si": "6 Ru (4 at 2.35 and 2 at 2.36 Å) and 3 Sc (1 at 2.78 and 2 at 2.95 Å)"}, "shortest_distances_of_other_pairs_Å": {"Si–Si": 3.16, "W–Si": 3.85}, "lowest_mixture_of_other_formulas": [{"formula": "Sc2Ru5Si3", "space_group": "P4/mbm", "share_of_atoms": 0.667, "formation_energy_eV_per_atom": -0.788, "structure_is_by_analogy": true}, {"formula": "Sc3WRu4", "space_group": "R-3m", "share_of_atoms": 0.178, "formation_energy_eV_per_atom": -0.544, "structure_is_by_analogy": true}, {"formula": "WRu3", "space_group": "P6_3/mmc", "share_of_atoms": 0.104, "formation_energy_eV_per_atom": -0.051, "structure_is_from": "the Materials Project"}, {"formula": "W", "share_of_atoms": 0.052}], "energy_above_that_mixture_meV_per_atom": -21}, "structure": {"cell": {"a": 9.767, "c": 3.156}, "sites": [["Sc", "4g", 0.1723, 0.6723, 0], ["W", "2a", 0, 0, 0], ["Ru", "2c", 0, 0.5, 0.5], ["Ru", "8j", 0.0697, 0.2041, 0.5], ["Si", "4g", 0.3732, 0.8732, 0]], "relaxed_in": "r²SCAN", "before_relaxation": {"source": "a calculated one from the Alexandria database", "space_group": "P4/mbm", "cell": {"a": 9.814, "c": 3.183}, "sites": [["Sc", "4g", 0.1721, 0.6721, 0], ["W", "2a", 0, 0, 0], ["Ru", "2c", 0, 0.5, 0.5], ["Ru", "8j", 0.0696, 0.204, 0.5], ["Si", "4g", 0.3733, 0.8733, 0]]}}, "notes_on_the_results": {"notes": ["The states at the Fermi level are averaged over about 0.1 eV. Its bands overlap so little that this average may be what gives it most of them, so they and the Sommerfeld coefficient are only rough.", "The formation energy is relative to hcp Sc (ferromagnetic in r²SCAN, unlike the real metal; the moments lower that metal by about 40 meV per Sc atom), bcc W, hcp Ru and diamond Si.", "The relaxed crystal is itself among the listed phases, one from Alexandria.", "No lower state came from starting with parallel spins. The first, coarse run had moments, which died in the relaxation.", "It has no gap, as the valence and conduction bands overlap, by at least 0.19 eV.", "With spin–orbit coupling it has no gap, as the valence and conduction bands overlap by at least 0.17 eV. Without it there is none, as they overlap by at least 0.19 eV. The two overlaps come from different k-points, so a change in them needn't all be the coupling's.", "Its bands, in r²SCAN, touch or overlap only slightly, and that functional can close a real gap."]}, "run_times": {"relaxation_and_ground_state": ["The learned potential PET-MAD, first guess at the structure, which DFT may not use (20 atoms): 13 s on 4 vCPUs (Intel Xeon).", "r²SCAN single point, 4 runs (20 atoms): from 21 s (108 k-points, light settings) to 52 s (108 k-points, spin-polarised, light settings) on 4 vCPUs (Intel Xeon), summing to 2.3 min.", "r²SCAN single point (20 atoms, 288 k-points): 10 s on 16 vCPUs (AMD EPYC).", "r²SCAN relaxation, 2 runs (20 atoms, 126 k-points, spin-polarised, 5 steps): 30 to 31 s each on 16 vCPUs (AMD EPYC).", "r²SCAN single point with band energies, 2 runs (20 atoms, 144 k-points): 12 s (bands at 108 k-points) and 26 s (bands at 275 k-points) on 16 vCPUs (AMD EPYC).", "r²SCAN single point with band energies, 2 runs (20 atoms, 144 k-points): 31 s (bands at 15 k-points) and 31 s (bands at 12 k-points) on 4 vCPUs (Intel Xeon).", "r²SCAN single point with density of states (20 atoms, 81 k-points, 648-point k-mesh for the density of states): 9 s on 16 vCPUs (AMD EPYC).", "r²SCAN+SOC single point with density of states (20 atoms, 81 k-points, 648-point k-mesh for the density of states): 7.3 min on 16 vCPUs (Intel Xeon).", "r²SCAN+SOC single point with band energies (20 atoms, 81 k-points, bands at 12 k-points): 20 s on 16 vCPUs (AMD EPYC).", "Together these used 2.8 vCPU-hours."]}}